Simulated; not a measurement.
{"formula": "LiMnSnS4", "space_group": "Imma", "property": "altermagnetism and spin splitting", "method": {"name": "r²SCAN", "program": "dft", "known_error": "Its classing of a given order agreed with a second analysis for all 137 antiferromagnets in our tests, and r²SCAN overstated the largest splitting by 40% in the one metal that we set against photoemission (Yang et al., arXiv:2405.12575)."}, "notes": ["The remaining notes are on the crystal's structure and ground state.", "r²SCAN can choose the wrong magnetic order, or give one to a crystal that really has none."], "caution": "The crystal's structure or ground state is in some doubt; see the notes after the results.", "values": {"is_altermagnet": true, "largest_spin_moment_within_a_sphere_μB": 3.68, "wave_type": "d", "mean_splitting_in_the_top_1_eV_of_filled_states_eV": 0.054, "mean_splitting_in_the_bottom_1_eV_of_empty_states_eV": 0.053, "largest_splitting_in_those_filled_states_eV": 0.207, "is_clearly_below_other_sorts_of_order": true, "best_other_order_less_best_altermagnet_meV_per_magnetic_atom": 12}, "structure": {"cell": {"a": 7.074, "b": 7.334, "c": 10.892}, "sites": [["Li", "4e", 0, 0.25, 0.6418], ["Mn", "4c", 0.25, 0.25, 0.25], ["Sn", "4a", 0, 0, 0], ["S", "8h", 0, 0.0303, 0.2391], ["S", "8i", 0.2529, 0.25, 0.4954]], "relaxed_in": "r²SCAN", "starting_structure": "a calculated one from the Alexandria database"}, "ground_state": {"method": "r²SCAN", "program": "dft", "energy_above_hull_meV_per_atom": 4, "magnetic_order": "antiferromagnetic"}, "notes_on_the_results": {"notes": ["In the calculated order, spins are opposed in all of the Mn–Mn pairs at 3.54 Å. The real crystal's pattern can be another.", "It is an altermagnet, of d-wave type. No translation or inversion takes one spin's atoms to the other's, but a twofold rotation does. So the two spins' bands are split, with a sign that changes across two surfaces through Γ. Of the orders that were searched, the best that isn't an altermagnet lies 12 meV per Mn higher. That compares the best order of each sort on the structure and k-points of the search's rougher runs, and so leaves out what each gains by relaxing. An order that alternates from cell to cell is no altermagnet. For each of the 4 distinct ways to double the cell, the one that is most like this order was also run, with no atom moved from this order's own relaxed structure. The lowest of those, which alternates across the (011) planes, lies 12 meV per Mn higher. The energy that is given for the best other order counts the lowest of the doubled cells too.", "The splittings leave out spin–orbit coupling, and are between each band and the same band of the other spin at its k-point. A mean splitting is over a mesh of 251 k-points that is skewed to keep off the planes where symmetry allows no splitting. The largest splitting found in the top 1 eV of the filled states is 0.21 eV, between −0.27 and −0.06 eV from the valence top, at a point near k = (0.33, 0, 0.5). Bands are paired in order of energy, which understates a splitting where they cross. Here k is in the reciprocal axes of the conventional cell.", "The remaining notes are on the crystal's structure and ground state.", "Calculated moments can open a gap as narrow as this crystal's in one that is really a metal, as r²SCAN's do in TaSe₂, though a real gap may also be wider."]}, "run_times": {"this_property": ["r²SCAN single point with band energies (14 atoms, 144 k-points, bands at 125 k-points, spin-polarised): 33 s on 16 vCPUs (Intel Xeon).", "r²SCAN single point (14 atoms, 4×4×4 k-mesh, spin-polarised): 18 s on 4 vCPUs (AMD EPYC).", "r²SCAN single point, 4 runs (28 atoms, 32 k-points, spin-polarised): 17 to 32 s each on 16 vCPUs (Intel Xeon), summing to 88 s.", "Together these used 33 vCPU-minutes."]}}